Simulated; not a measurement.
{"formula": "SrAgZn2F8", "space_group": "I-4", "property": "orbital make-up of the electronic states", "method": {"name": "r²SCAN, with Löwdin's projections of the states", "program": "our DFT code", "known_error": "In our tests on 61 crystals, our DFT code and VASP agreed within 0.05 eV on a centre and 1 point on a share nine times in ten, but another choice of orbitals often changes a share by 10 to 60% of itself, and typically moves a centre by 0.1 eV, or by 0.3 for an early metal's d and 0.7 for a metal's p."}, "notes": ["Our DFT code projects the states on free atoms' orbitals, made orthogonal by Löwdin's method, and our own script averages over energy, so counts and shares are approximate.", "A shell's centre is the mean energy of the middle 80% of its filled states, over all its element's atoms, and its marks are the means around their 10% and 90% points. Its count includes its share of the bonds, so a formally empty shell has one too.", "What a shell has below the lowest energy that is counted, as in the 2s bands of N, O and F, is left out, so its count can be short.", "In our tests against measurement (in arXiv:1505.05245 and arXiv:2007.11150), r²SCAN put the d states of Zn and Cd 1.6 to 3.2 eV too high.", "Energies are from the valence-band top, and states are counted down to −12 eV, or −17 for Zn 3d. A shell may have gaps between its marks, so its centre is a mean and needn't be a level. Weight in a distant band can pull a mark far out, and the centre too.", "The shares of the highest filled and the lowest empty state are means over any states that are degenerate with them. Those within 0.3 eV can differ, since a flatter band nearby can outweigh that state.", "The rest of the states lies in shells that aren't named, such as most elements' outer s, or in no orbital, as between the atoms. Most metals' empty p shells aren't projected on, so their neighbours' counts and shares take in part of that weight.", "The empty d shell of Sr is projected on for the shares, and not for the counts.", "The d shell of Sr is wide enough to take in part of the neighbours' states, so its weight in the filled states can be too high.", "The remaining notes are on the crystal's structure and ground state.", "r²SCAN can choose the wrong magnetic order, or give one to a crystal that really has none."], "caution": "The crystal's structure or ground state is in some doubt; see the notes after the results.", "structure": {"cell": {"a": 5.318, "c": 11.334}, "sites": [["Ag", "2a", 0, 0, 0], ["Sr", "2c", 0, 0.5, 0.25], ["Zn", "2b", 0, 0, 0.5], ["Zn", "2d", 0, 0.5, 0.75], ["F", "8g", 0.1917, 0.2663, 0.8404], ["F", "8g", 0.1932, 0.7367, 0.4229]], "relaxed_in": "r²SCAN", "starting_structure": "a calculated one from the Alexandria database"}, "values": {"filled_shells": {"Ag 4d": {"electrons_per_atom": 9.3, "centre_eV": -1.82, "lower_mark_eV": -4.1, "upper_mark_eV": -0.3}, "Zn 3d": {"electrons_per_atom": 9.9, "centre_eV": -3.17, "lower_mark_eV": -4.6, "upper_mark_eV": -1.0}, "F 2p": {"electrons_per_atom": 5.7, "centre_eV": -2.47, "lower_mark_eV": -4.5, "upper_mark_eV": -0.8}}, "shares_within_0.3_eV_of_the_valence_band_top_percent": {"Ag 4d": 45, "F 2p": 45, "Zn 3d": 9, "the rest": 1}, "shares_within_0.3_eV_of_the_conduction_band_bottom_percent": {"Ag 4d": 61, "F 2p": 35, "Zn 3d": 2, "the rest": 2}, "shares_of_the_highest_filled_state_percent": {"F 2p": 46, "Ag 4d": 42, "Zn 3d": 10, "the rest": 1}, "shares_of_the_lowest_empty_state_percent": {"Ag 4d": 64, "F 2p": 32, "Zn 3d": 1, "the rest": 3}, "other_spins_edge_below_the_valence_band_top_eV": 0.22, "other_spins_edge_above_the_conduction_band_bottom_eV": 4.01, "top_and_bottom_have_opposite_spins": false}, "ground_state": {"method": "r²SCAN", "program": "our DFT code", "energy_above_hull_meV_per_atom": 92, "magnetic_order": "ferromagnetic", "kind_of_order_is_decided_in_this_method": false}, "notes_on_the_results": {"notes": ["The remaining notes are on the crystal's structure and ground state.", "The magnetic order is undecided, since the lowest states are too close to rank with confidence.", "The gap depends on the order: in r²SCAN and on the same k-points, another state, with opposed spins and no net moment, has a gap that is 0.08 eV wider.", "Without a U, the gap in r²SCAN of a compound with moments on an open d shell can be several times too narrow."]}, "run_times": {"this_property": ["Our DFT code, r²SCAN single point with density of states, 2 runs (12 atoms, 6×6×6 k-mesh, 12×12×12 k-mesh for the density of states, spin-polarised): 58 to 74 s each on 16 vCPUs (AMD EPYC).", "Of these, the runs added for the analysis of the shells (methods run: r²SCAN) used 20 vCPU-minutes.", "Of these, the runs added for the analysis of the band edges (methods run: r²SCAN) used 15 vCPU-minutes.", "A calculation may also rest on runs that weren't added for it."]}}